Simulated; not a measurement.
{"property": "adsorption energy", "adsorbate": "CF4", "adsorbate_name": "carbon tetrafluoride", "adsorbate_formula": "CF4", "surface": "a free monolayer of h-BN", "series": ["Adsorption of the fluoromethanes on a free monolayer of h-BN, changing the number of F", "Adsorption of the fluorocarbons on a free monolayer of h-BN, changing the carbon frame", "Adsorption of compounds of C on a free monolayer of h-BN, changing the ligands", "Adsorption of CF4 on layered materials, changing the material"], "definition": "The energy of the slab with one adsorbate, less those of the relaxed clean slab and the free adsorbate, so that a negative one means binding. It has no zero-point, thermal or spin–orbit term.", "method": "Plane-wave PAW DFT, with a dipole correction and Gaussian smearing of 0.01 eV, extrapolated to none. r²SCAN+rVV10 relaxed the slabs at a cutoff of 570 eV with the Γ point. rev-vdW-DF2, RPBE-D3, HSE06-D3 and ωB97M-V are self-consistent single points on those structures, at 510 eV (570 for ωB97M-V). D3 is the dftd3 library's, with zero damping for RPBE and Becke–Johnson damping for HSE06. The free adsorbate is in a box, at Γ. The DFT code's cutoffs are the middle of a smooth edge, and its single points have its search for lower electronic states. The slab's runs have no spin, and that with the adsorbate was tested for a magnetic state.", "slab": "The sheet has the bulk crystal's lattice, and one atom is held so that it can't drift. Its cell has 25 B and 25 N, and one adsorbate on one side, which is 0.74 per nm².", "search": "The learned potential PET-MAD with D3 and another learned potential proposed poses from 208 starts and 48 further moves. DFT took a few steps in 10 trials, and went on to relax 4. The search was for the whole molecule, and didn't look for its reactions, whose products may lie much lower. Starts were put in contact, so a barrier may lie between the gas and a structure here.", "known_errors": "Against 9 measured energies of hydrocarbons, N₂ and CO on graphite or graphene, r²SCAN+rVV10 passed our check. It missed them by 0.01 eV on average (3% of their mean), and changes between like cases by 0.02 eV (7%). The other methods' errors in the energies were 6% in rev-vdW-DF2 and 6% in RPBE-D3. None of those adsorbates had F, so this case counts as unchecked. In 76 adsorptions of molecules on silicon and, less often, its oxide and nitride, mostly weak ones, the mean differences from our values corrected to CCSD(T) were 8% (0.05 eV) for r²SCAN+rVV10, 10% for rev-vdW-DF2, 12% for ωB97M-V, 15% for RPBE-D3 and 17% for HSE06-D3. In 70 random cases, two searches that were at least as thorough as this one differed by over 0.05 eV in five (by up to 1.2 eV, or about 50%), and in a sixth only one of them found a minimum with the molecule whole. So a lower structure is missed in a few per cent or more. In 25 cases, 1.3 to 2 times the area moved the energy by 0.02 eV on average (1%), and 0.19 at most. In 27 cases on nine crystalline faces, a slab half as thick again moved it by 0.01 eV on average (1%) and 0.08 at most, but on rutile TiO₂(110) the thickness moved it by up to 0.3 eV (12%).", "adsorption_energy_eV": {"r²SCAN+rVV10": -0.21, "rev-vdW-DF2": -0.16, "RPBE-D3": -0.11, "HSE06-D3": -0.13, "ωB97M-V": -0.21}, "agreement": "The 5 functionals agree on the sign. They span 0.10 eV, or 48% of r²SCAN+rVV10's value.", "in_r²SCAN+rVV10": {"geometry": {"about": "A bond here is a distance within 0.4 Å of the sum of two covalent radii, or 0.3 Å with H.", "binding": "No atom of it is within bonding distance of the surface, and it has no ordinary hydrogen bond.", "pair_that_comes_nearest_to_a_bond_ang": {"adsorbate F to surface B": 3.15}, "height_of_its_lowest_F_over_the_outermost_B_and_N_ang": 3.01, "its_most_changed_bonds_free_and_adsorbed_ang": {"C–F": [[1.324, 1.323], [1.324, 1.324], [1.324, 1.324], [1.324, 1.324]]}, "largest_move_in_the_slab_but_for_H_ang": {"N": 0.02}, "shortest_distance_to_its_periodic_images_ang": 10.54}, "parts_of_the_energy_eV": {"straining_the_slab": 0.0, "straining_the_adsorbate": 0.0, "joining_the_two_in_those_shapes": -0.21}, "rVV10's_term_within_the_whole_eV": -0.14, "bader_charges_e": {"net_on_the_adsorbate's_atoms": -0.02}, "dipole_of_the_free_adsorbate_debye": 0.0, "shift_of_the_vacuum_level_on_adsorption_eV": -0.02, "vibrations": {"about": "Harmonic and unscaled. The slab is fixed. Modes against the surface are rough, and those under 100 cm⁻¹ aren't listed.", "free_per_cm": [1242, 1238, 1238, 901, 623, 623, 623, 429, 429], "adsorbed_per_cm": [1239, 1229, 1229, 900, 623, 622, 621, 430, 430], "change_of_zero_point_energy_on_adsorption_eV": 0.01}, "structure": {"about": "In Å, from the slab's nearest atom, with z along the outward normal.", "cell_ang": [[12.503, 0.0, 0.0], [-6.251, 10.828, 0.0], [0.0, 0.0, 17.0]], "adsorbate": ["C 1.24 -0.71 3.46", "F 1.24 -0.71 4.79", "F 2.48 -0.88 3.03", "F 0.48 -1.70 3.02", "F 0.76 0.44 3.02"], "nearest_atoms_of_the_slab": ["B 0.00 0.00 0.00", "B 2.50 0.00 0.00", "B 1.25 -2.17 0.00", "N 0.00 1.44 0.00", "N 1.25 -0.72 0.00", "N 0.00 -2.89 0.00", "N 3.75 -0.72 0.00", "B 1.25 2.16 0.01", "B -1.25 -2.17 0.01", "B 3.75 -2.17 0.01", "N -1.25 -0.72 0.01", "N 2.50 1.44 0.01", "N 2.50 -2.89 0.01"]}}, "orbital_levels_from_the_vacuum_eV": {"about": "A thin slab's edges differ from a thick crystal's, and may be those of either face. An empty level within 1.2 eV of the vacuum is left out.", "r²SCAN+rVV10": {"clean_slab_over_the_whole_zone": {"highest_filled": -6.03}, "free_adsorbate": {"highest_filled": -10.92}, "clean_slab_on_the_mesh": {"highest_filled": -6.44}, "with_the_adsorbate_on_the_mesh": {"highest_filled": -6.42, "shares_of_those_on_the_adsorbate": [0.0]}}, "HSE06": {"clean_slab_over_the_whole_zone": {"highest_filled": -6.57}, "free_adsorbate": {"highest_filled": -12.25}, "clean_slab_on_the_mesh": {"highest_filled": -7.0}, "with_the_adsorbate_on_the_mesh": {"highest_filled": -6.99, "shares_of_those_on_the_adsorbate": [0.0]}}}, "runs_below": "They are those on the slab with its adsorbate, and any that ran out of memory. The references' had like inputs, and are left out with their warnings. The first steps were stopped after six on purpose, which the DFT code can call a failure.", "run_times": ["relaxations with a learned potential, and not DFT (55 atoms): 21 s on one shared H100.", "search for poses with the learned potential PET-MAD-S 1.6.0 and D3 (55 atoms): 603 s on 16 vCPUs (AMD EPYC).", "r²SCAN+rVV10 first steps from several poses in the DFT code, 3 runs (55 atoms): 57 to 321 s each on 8 vCPUs (AMD EPYC, Intel Xeon).", "r²SCAN+rVV10 relaxation, 3 runs (55 atoms): 13 to 180 s each on 8 vCPUs (AMD EPYC, Intel Xeon).", "r²SCAN+rVV10 forces at displaced structures, for vibrations, in the DFT code (55 atoms): 804 s on 8 vCPUs (Intel Xeon).", "r²SCAN+rVV10 single point, 2 runs (55 atoms): 32 to 62 s each on 8 vCPUs (AMD EPYC).", "rev-vdW-DF2 and RPBE single points (55 atoms): 13 s on 8 vCPUs (AMD EPYC).", "HSE06 single point (55 atoms): 85 s on 8 vCPUs (AMD EPYC).", "ωB97M-V single point (55 atoms): 153 s on 8 vCPUs (AMD EPYC)."]}